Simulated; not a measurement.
{"formula": "Ca5(BO3)3F", "space_group": "Cm", "property": "point defect", "of": {"defect": "Er on Ca's site", "site": ["Ca", "4b", 0.112, 0.3824, 0.2933]}, "method": {"name": "HSE06 supercell at one k-point, with the atoms held where r²SCAN left them after a search in PBEsol, and corrected for its size, with the 4f electrons of Er held in the core, as many as Er³⁺ has", "program": "VASP 6.6.1, with our DFT code for the band gap and the permittivities, and pydefect 0.10.1 for the correction", "known_error": "This sort of defect wasn't checked systematically, but donors' levels deeper than 0.1 eV were 0.3 eV from measured ones on average, and anion vacancies' 0.5 eV; any level at which the 4f shell of Er gains or loses an electron is missing, and so is any charge that needs one."}, "notes": ["The remaining notes are on the crystal's structure and ground state.", "The gap in r²SCAN is typically 20 to 30% too narrow, by our tests."], "caution": "Some of these results are doubtful; see the notes after them.", "values": {"stable_charges": null, "transition_levels": null}, "structure": {"cell": {"a": 8.122, "b": 16.041, "c": 3.534, "beta": 100.77}, "sites": [["Ca", "2a", 0, 0, 0], ["Ca", "4b", 0.112, 0.3824, 0.2933], ["Ca", "4b", 0.235, 0.1783, 0.6357], ["B", "2a", 0.3542, 0, 0.6758], ["B", "4b", 0.4194, 0.304, 0.0495], ["O", "2a", 0.1822, 0, 0.5869], ["O", "4b", 0.0569, 0.1453, 0.06], ["O", "4b", 0.2639, 0.3272, 0.8476], ["O", "4b", 0.4321, 0.2282, 0.2368], ["O", "4b", 0.4413, 0.0742, 0.7212], ["F", "2a", 0.7952, 0, 0.3928]], "relaxed_in": "r²SCAN", "starting_structure": "a measured one from the Crystallography Open Database"}, "ground_state": {"method": "r²SCAN", "program": "our DFT code", "energy_above_hull_meV_per_atom": 4, "magnetic_order": "none"}, "notes_on_the_results": {"notes": ["Charges from +1 to −1 were calculated, in a supercell of 72 atoms whose images lie 9.7 Å apart. There, at one mean-value k-point, away from Γ, VASP relaxed 13 defect structures with PBEsol, and then, with r²SCAN, the best at each charge that the defect held. A relaxation stops, often at its first step in the second functional, once it is predicted to gain under 4 meV more in the first or 8 meV in the second, and that gain is counted. One that runs out of steps may have up to 50 meV left. The size correction (after Kumagai and Oba) uses a static permittivity of 7.2 to 14.9 by axis. Of three sites it is on the one that is lowest at a charge of +1, by 0.00 and 0.26 eV in PBEsol. Its other charges were started only there, and on another site its levels may differ.", "VASP then ran HSE06 on four of the defect's structures and on the perfect cell, with the atoms held. Those are the states that were stable in r²SCAN or might become so, and the hybrid hasn't tested any other charge. The valence-band top is the perfect cell's highest level, moved by r²SCAN's step from its k-point to the true top, and the gap of 6.0 eV is HSE06's by our DFT code.", "Its levels in HSE06 aren't settled, since not every run finished soundly.", "Counting from the valence-band top, the study from r²SCAN's energies, in the same gap, has (+1/0) at 4.92 eV; (0/−1) unsettled at 5.74 eV. That study's energy at a charge of 0 isn't plain r²SCAN's, whose self-interaction tends to spread a carrier. The trapped electron's energy is taken from its orbital, as calculated in the same structure without that carrier. Not all of that study's levels are settled.", "These further numbers aren't settled. By HSE06's own states, at +1 and 0, (+1/0) lies 0.53 eV below the conduction-band bottom."]}, "run_times": {"this_property": ["Our DFT code, r²SCAN single point (18 atoms, 48 k-points): 20 s on 4 vCPUs (Intel Xeon).", "Our DFT code, HSE06 single point with band energies (18 atoms, 24 k-points, bands at 1 k-point): 33 s on 16 vCPUs (AMD EPYC).", "Our DFT code, r²SCAN single point with band energies (18 atoms, 81 k-points, bands at 4 k-points): 35 s on 4 vCPUs (Intel Xeon).", "Our DFT code, r²SCAN DFPT Γ-point phonons, permittivity and Born charges with their ground state (18 atoms, 48 k-points, further k-points of its own for the field's response): 5 s on one H100 GPU.", "pydefect, finite-size charge corrections, 21 runs: 2 to 5 s each on 4 vCPUs, summing to 55 s.", "Its runs, timed or not, include those on the perfect crystal, and the semilocal search for the defect's structures."]}}